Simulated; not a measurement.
{"formula": "Sc4Zn2In5", "space_group": "P2/m", "property": "Bader charges", "method": {"name": "r²SCAN, with Bader's analysis of the density", "program": "our DFT code", "known_error": "In our tests on over 100 crystals, our DFT code's and VASP's mean charges of an element differed by 0.01 e in the median, and by about 0.3 e at most, in perchlorates, where our DFT code's match a calculation with all the electrons."}, "notes": ["Sites are numbered by element in the order of the structure's list, and are given only where an element's atoms differ by 0.05 e or more.", "A Bader charge is not an oxidation state: in a salt it's usually smaller, and in an alloy it also counts how the atoms share the space.", "Our own script averages the atoms' charges, and gives any maximum of the density on a bond between two like atoms of a non-metal or metalloid to those atoms.", "Electrons between the atoms, as in an electride, count as an atom's unless the density has a maximum there."], "caution": "The crystal's structure or ground state is in some doubt; see the notes after the results.", "structure": {"cell": {"a": 7.524, "b": 3.382, "c": 9.246, "beta": 93.97}, "sites": [["Sc", "2m", 0.2651, 0, 0.5729], ["Sc", "2m", 0.3089, 0, 0.1385], ["Zn", "2n", 0.4276, 0.5, 0.373], ["In", "1b", 0, 0.5, 0], ["In", "2n", 0.0509, 0.5, 0.3306], ["In", "2n", 0.3465, 0.5, 0.8553]], "relaxed_in": "r²SCAN", "starting_structure": "a calculated one from the Alexandria database"}, "values": {"mean_charges_e": {"Sc": 1.42, "Zn": -1.02, "In": -0.72}, "charges_of_unlike_sites_e": {"In1": -0.64, "In2": -0.73, "In3": -0.76}, "mean_basin_volumes_Å3": {"Sc": 12.8, "Zn": 21.1, "In": 28.3}}, "ground_state": {"method": "r²SCAN", "program": "our DFT code", "energy_above_hull_meV_per_atom": 37, "magnetic_order": "ferromagnetic", "kind_of_order_is_decided_in_this_method": false}, "notes_on_the_results": {"notes": ["The remaining notes are on the crystal's structure and ground state.", "The magnetic order is undecided, since the lowest states are too close to rank with confidence. DFT often gives a metal weak moments that the real one lacks, so this one's may not be real."]}, "run_times": {"this_property": ["Our DFT code, r²SCAN single point with Bader charges (11 atoms, 360 k-points, spin-polarised): 69 s on 16 vCPUs (AMD EPYC)."]}}